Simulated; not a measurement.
{"formula": "HfGe2F8", "space_group": "C2/m", "property": "surface energy and band edges", "of": {"face": "(1 0 0)", "termination": "Ge, with 3 F at 0.13 Å beneath it as cut"}, "method": {"name": "r²SCAN+rVV10 on a slab, with HSE06 for the band edges that are marked so", "program": "dft", "known_error": "In our tests on ten faces, ionisation energies were on average 0.4 eV off in HSE06 and 0.8 in r²SCAN, and up to 1.1 and 1.7 too low (MgO), and seven faces' affinities 0.3 and 0.4 eV off on average, and up to 0.9 and 1.2; the surface energy is untested."}, "notes": ["The band edges are the crystal's own, and leave out the face's states in the gap.", "Layers, chains or molecules can stay where the learned potential left them, with forces under the limit, so the outer atoms' moves are unsure.", "The cut breaks 5.4 Ge–F (2.10 Å) bonds per nm², for the two new faces together.", "The slab is bare and stoichiometric. A learned potential (PET-OMat) chose its cut and starting positions, from which r²SCAN+rVV10 relaxed it, with its middle held. A reconstruction may have been missed.", "The values leave out spin–orbit coupling.", "The remaining notes are on the crystal's structure and ground state.", "The gap of a halide in r²SCAN+rVV10 is typically 25 to 35% too narrow, by our tests."], "values": {"surface_energy_J_per_m2": 0.22, "ionisation_energy_eV": 7.62, "electron_affinity_eV": 2.43, "ionisation_energy_hse06_eV": 8.12, "electron_affinity_hse06_eV": 2.03, "gap_at_face_eV": 4.69, "filled_surface_states_above_valence_top_eV": 0.16, "empty_surface_states_below_conduction_bottom_eV": 0.35, "tensile_surface_stress_averaged_over_directions_N_per_m": 0.3, "outer_atoms_move_out_from_slab_middle_A": {"Ge": -0.05}}, "structure": {"cell": {"a": 9.212, "b": 7.24, "c": 5.093, "beta": 104.22}, "sites": [["Hf", "2a", 0, 0, 0], ["Ge", "4i", 0.3565, 0, 0.7154], ["F", "4i", 0.1309, 0, 0.7346], ["F", "4i", 0.3843, 0, 0.0846], ["F", "8j", 0.1279, 0.1963, 0.218]], "relaxed_in": "r²SCAN+rVV10", "starting_structure": "a calculated one from the Alexandria database", "slab": {"atoms": 55, "thickness_A": 22.3, "surface_cell": {"a": 5.09, "b": 7.24, "gamma": 90.0}}}, "ground_state": {"method": "r²SCAN+rVV10", "program": "dft", "energy_above_hull_meV_per_atom": 76, "magnetic_order": "none"}, "run_times": {"this_property": ["The learned potential PET-OMat, first guess at the structure, which DFT may not use (11 atoms): 8 s on 4 vCPUs (Intel Xeon).", "The learned potential PET-OMat, screening and relaxations of candidate slabs, 3 runs (at most 128 atoms): from 72 s (1 face) to 5.9 min (12 faces) on 16 vCPUs (AMD EPYC), summing to 9.2 min.", "r²SCAN+rVV10 relaxation in a fixed cell, 2 runs (9 k-points, cell with vacuum): 17 s (33 atoms, 7 steps) and 35 s (44 atoms, 8 steps) on 16 vCPUs (AMD EPYC).", "r²SCAN+rVV10 single point, 4 runs: from 5 s (11 atoms, 80 k-points) to 27 s (33 atoms, 16 k-points, cell with vacuum) on 4 vCPUs (Intel Xeon 6975P-C), summing to 66 s.", "r²SCAN+rVV10 relaxation in a fixed cell, 4 runs (cell with vacuum): from 32 s (33 atoms, 12 k-points, 9 steps) to 2.5 min (66 atoms, 9 k-points, 9 steps) on 16 vCPUs (Intel Xeon), summing to 4.6 min.", "r²SCAN+rVV10 single point, 4 runs (cell with vacuum): from 20 s (33 atoms, 12 k-points) to 37 s (66 atoms, 9 k-points) on 16 vCPUs (Intel Xeon), summing to 1.9 min.", "r²SCAN+rVV10 single point, 4 runs: from 10 s (11 atoms, 72 k-points) to 46 s (44 atoms, 4 k-points, cell with vacuum) on 4 vCPUs (Intel Xeon), summing to 1.8 min.", "r²SCAN+rVV10 single point with band energies, 3 runs (cell with vacuum): from 64 s (66 atoms, 9 k-points, bands at 13 k-points) to 76 s (55 atoms, 16 k-points, bands at 24 k-points) on 16 vCPUs (Intel Xeon), summing to 3.4 min.", "r²SCAN+rVV10 single point with band energies, 2 runs (11 atoms, bands at 1 k-point): 5 s (36 k-points) and 6 s (50 k-points) on 4 vCPUs (Intel Xeon).", "HSE06 single point with band energies (11 atoms, 36 k-points, bands at 8 k-points): 19 s on 16 vCPUs (AMD EPYC).", "HSE06 single point, 3 runs (cell with vacuum): from 52 s (44 atoms, 4 k-points) to 67 s (33 atoms, 9 k-points) on 16 vCPUs (Intel Xeon), summing to 2.9 min.", "Together these used 6.4 vCPU-hours.", "These runs were for 3 cuts of its faces together."]}}